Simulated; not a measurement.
{"formula": "Y2CuS4", "space_group": "P2_1/m", "property": "plasma frequency and Fermi velocity", "method": {"name": "r²SCAN", "program": "The DFT code and BoltzTraP2 26.3.1", "known_error": "In our tests on 28 metals, its plasma frequencies missed the measured ones by 13% in the median and were mostly too high, most of all in the magnets Fe and FeSn, at 1.7 and 2.6 times the measured."}, "notes": ["BoltzTraP2 interpolated the bands from 579 irreducible k-points. The sums over the Fermi surface are at 300 K, without spin–orbit coupling. The plasma frequency is Drude's, unscreened. All electrons are taken to have one mean free path λ, which isn't calculated. Correlations that make electrons heavier are left out."], "caution": "Some of these results are doubtful; see the notes after them.", "values": {"plasma_frequency_eV": 3.23, "rms_fermi_velocity_1e5_m_per_s": 10.1, "resistivity_times_mean_free_path_1e-16_ohm_m2": 47.4, "lowest_plasma_frequency_eV": 0.1, "highest_plasma_frequency_eV": 5.6, "resistivity_times_mean_free_path_along_best_axis_1e-16_ohm_m2": 15.8, "resistivity_times_mean_free_path_along_worst_axis_1e-16_ohm_m2": null}, "structure": {"cell": {"a": 6.629, "b": 5.605, "c": 7.728, "beta": 106.95}, "sites": [["Y", "2e", 0.2325, 0.25, 0.4347], ["Y", "2e", 0.2382, 0.25, 0.9328], ["Cu", "2e", 0.7509, 0.25, 0.8133], ["S", "2e", 0.9329, 0.25, 0.6084], ["S", "2e", 0.9333, 0.25, 0.1086], ["S", "4f", 0.4852, 0.5123, 0.7444]], "relaxed_in": "r²SCAN", "starting_structure": "a calculated one from the Alexandria database"}, "ground_state": {"method": "r²SCAN", "program": "dft", "energy_above_hull_meV_per_atom": 92, "magnetic_order": "none"}, "notes_on_the_results": {"notes": ["The plasma frequency is 5.60 eV along b, 0.15 at 6° from [10−1] and 0.10 at 3° from [101], with a root mean square of 3.23. On their own k-mesh, these sums have 0.077 states per eV and atom at the Fermi level.", "The resistivity times λ is 15.8 × 10⁻¹⁶ Ω m² along b, 23000 at 6° from [10−1] and 44000 at 3° from [101], with a harmonic mean of 47.4. A product of over 999 isn't given as a value, since it is only rough, and the k-mesh's noise can make it far too low.", "A plasma frequency under 0.2 eV may be mostly the k-mesh's noise.", "Its free electrons move almost only along one direction. Such a metal often opens a gap by a Peierls distortion, which needs a larger cell or less symmetry than the relaxation allows.", "The remaining notes are on the crystal's structure and ground state.", "Another structure of this formula, one built by analogy with a form of La₂CuS₄, in space group P2_1/c, lies 32 meV per atom below the crystal."]}, "run_times": {"this_property": ["r²SCAN single point with band energies, 5 runs (14 atoms, 150 k-points): from 13 s (bands at 220 k-points) to 26 s (bands at 579 k-points) on 16 vCPUs (AMD EPYC), summing to 82 s.", "BoltzTraP2, band interpolation and Boltzmann transport, 3 runs (14 atoms, 2 bands): from 2 s (220 irreducible k-points) to 3 s (579 irreducible k-points) on 4 vCPUs (AMD EPYC), summing to 8 s.", "Together these used 22 vCPU-minutes."]}}